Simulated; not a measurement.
{"formula": "Cu2SeS", "space_group": "I-42d", "property": "orbital make-up of the electronic states", "method": {"name": "r²SCAN, with Löwdin's projections of the states", "program": "our DFT code", "known_error": "In our tests on 61 crystals, our DFT code and VASP agreed within 0.05 eV on a centre and 1 point on a share nine times in ten, but another choice of orbitals often changes a share by 10 to 60% of itself, and typically moves a centre by 0.1 eV, or by 0.3 for an early metal's d and 0.7 for a metal's p."}, "notes": ["Our DFT code projects the states on free atoms' orbitals, made orthogonal by Löwdin's method, and our own script averages over energy, so counts and shares are approximate.", "A shell's centre is the mean energy of the middle 80% of its filled states, over all its element's atoms, and its marks are the means around their 10% and 90% points. Its count includes its share of the bonds, so a formally empty shell has one too.", "Energies are from the Fermi level, and states are counted down to −12 eV, or −17 for Se 4p and S 3p. A shell may have gaps between its marks, so its centre is a mean and needn't be a level. Weight in a distant band can pull a mark far out, and the centre too.", "Densities of states are of both spins, and are converged to about 5%, except beside narrow peaks and in dips. Those at the Fermi level are averaged over about 0.1 eV, so beside a steep edge they take in its tail.", "The rest of the states lies in shells that aren't named, such as most elements' outer s, or in no orbital, as between the atoms. Most metals' empty p shells aren't projected on, so their neighbours' counts and shares take in part of that weight.", "These states are calculated without spin–orbit coupling, which would split Se 4p."], "values": {"filled_shells": {"Cu 3d": {"electrons_per_atom": 9.5, "centre_eV": -2.7, "lower_mark_eV": -4.3, "upper_mark_eV": -1.1}, "Se 4p": {"electrons_per_atom": 4.7, "centre_eV": -3.14, "lower_mark_eV": -5.3, "upper_mark_eV": -0.4}, "S 3p": {"electrons_per_atom": 4.9, "centre_eV": -3.65, "lower_mark_eV": -5.4, "upper_mark_eV": -0.6}}, "states_at_the_fermi_level_per_eV_per_atom": 0.82, "mean_states_per_eV_per_atom_in_ranges_from_the_fermi_level": {"−1.5 to 0 eV": 0.95, "−0.3 to 0 eV": 0.83, "0 to 0.3 eV": 0.71, "0 to 1.5 eV": 0.33}, "shares_at_the_fermi_level_percent": {"Cu 3d": 36, "Se 4p": 34, "S 3p": 25, "the rest": 4}, "states_at_the_fermi_level_per_eV_per_atom_of_its_element": {"Cu 3d": 0.59, "Se 4p": 1.12, "S 3p": 0.83}}, "structure": {"cell": {"a": 5.293, "c": 10.639}, "sites": [["Cu", "8d", 0.272, 0.25, 0.125], ["Se", "4a", 0, 0, 0], ["S", "4b", 0, 0, 0.5]], "relaxed_in": "r²SCAN", "starting_structure": "a calculated one from the Alexandria database"}, "ground_state": {"method": "r²SCAN", "program": "our DFT code", "energy_above_hull_meV_per_atom": 18, "magnetic_order": "none"}, "notes_on_the_results": {"notes": ["Within 1.5 eV of the Fermi level the density of states, per eV and atom and averaged over about 0.1 eV, is highest (1.07) at −1.20 eV. It stays above half of that from −2.88 to +0.38 eV, which reaches beyond those 1.5 eV. Within 1.5 eV of the Fermi level it is lowest (0.000) at the upper end of that range."]}, "run_times": {"this_property": ["Our DFT code, r²SCAN single point with density of states (8 atoms, 8×8×8 k-mesh, 14×14×14 k-mesh for the density of states): 17 s on 16 vCPUs (AMD EPYC)."]}}